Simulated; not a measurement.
{"formula": "CsCu(BF4)2", "space_group": "R-3", "property": "band gap", "method": {"name": "HSE06, without phonons or spin–orbit coupling, but for the values that name the coupling", "program": "dft"}, "notes": ["Coordinates of k are in the reciprocal axes of the conventional cell."], "structure": {"cell": {"a": 5.114, "c": 23.525}, "sites": [["Cs", "3a", 0, 0, 0], ["Cu", "3b", 0, 0, 0.5], ["B", "6c", 0, 0, 0.239], ["F", "6c", 0, 0, 0.2991], ["F", "18f", 0.014, 0.2668, 0.2204]], "relaxed_in": "r²SCAN", "starting_structure": "a calculated one from the Alexandria database"}, "values": {"band_gap_eV": 4.3, "gap_type": "direct", "valence_top_at": "Γ", "conduction_bottom_at": "Γ", "least_direct_gap_eV": 4.3, "band_gap_with_spin_orbit_eV": 4.26}, "ground_state": {"method": "r²SCAN", "program": "dft", "energy_above_hull_meV_per_atom": 55, "band_gap_eV": 2.16, "magnetic_order": "none"}, "notes_on_the_results": {"notes": ["The valence bands are as high at the zone-boundary point k = (0.5, 0, 0.5), to within 0.01 eV.", "The gap with spin–orbit coupling is HSE06's, less the 0.04 eV that the coupling takes from the gap in r²SCAN on this structure."], "on_the_method": {"known_error": "In our tests on ten ionic halides to which it gave 4 to 6 eV, HSE06 was 1.1 to 2.6 eV narrower than the measured band gap."}}, "run_times": {"this_property": ["HSE06 single point with band energies (12 atoms, 49 k-points, bands at 3 k-points): 6 s on 16 vCPUs (AMD EPYC).", "r²SCAN+SOC single point with band energies (12 atoms, 49 k-points, with a search for the band edges over many further k-points): 13 s on 16 vCPUs (Intel Xeon).", "Together these used 5.1 vCPU-minutes.", "Of these, the runs added for a study of the band edges with spin–orbit coupling (methods run: r²SCAN+SOC) used 3.5 vCPU-minutes.", "A calculation may also rest on runs that weren't added for it."]}}